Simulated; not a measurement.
{"formula": "InSb", "space_group": "F-43m", "property": "a dopant's or impurity's charge states, levels and formation energy", "of": {"defect": "Cd on In's site"}, "series": ["Guests on In's site in InSb (F-43m)", "Cd on In's site in different crystals"], "results": {"r²SCAN+rVV10": {"method": {"name": "r²SCAN+rVV10 supercell at one k-point, searched from several starting structures in PBEsol, corrected for its size, and set against HSE06's band edges, with the energies of the states that are stable or nearly so from a larger supercell of 128 atoms at four k-points", "program": "VASP 6.6.1 for the supercells and the alignment of the band edges, and our DFT code for the host's permittivities, gap in HSE06 and competing phases, with our own scripts for the search, the relaxations and the size correction", "known_error": "As it's run here, 23 levels of single acceptors were 0.20 eV from measured ones on average, or 48% of their mean depth, and mostly too deep. It gave no value for 1 more, which may be the harder ones. For impurities of all sorts it missed our pass mark in Ge, since it lacked over a fifth of the levels and it often mistook the change from one guest to another: 29 levels were 24% of the gap off on average, and mostly too high. The tests of the method as it's run here weren't blind: the calculation, and our rules for which values count, were refined after results on those cases had been seen, though nothing was fitted to them. With earlier builds and no larger supercell, a blind test missed our pass mark on 15 acceptors, whose depths were 0.20 eV from measured ones on average (75% of the mean depth), and mostly too large. Formation energies were checked only for 8 interstitial 3d metals in Si, and were 0.43 eV (16%) from measured ones on average, and mostly too low.", "formation_energies": "They are VASP's, all raised by 0.01 eV, which is our DFT code's difference from it on single points at a charge of −1, each with its own elements. That is because VASP's PAW files here are lighter."}, "values": {"host_band_gap_in_HSE06_eV": 0.36, "stable_charges": [0, -1], "transition_levels": [{"charges": "0/-1", "rests_on": "a hydrogen-like model with r²SCAN's band mass", "above_valence_band_eV": 0.02, "below_conduction_band_eV": 0.34, "kind": "shallow acceptor"}], "formation_energy_with_fermi_level_at_valence_band_top_eV": {"0": 0.56, "-1": 0.58}, "formation_energy_with_fermi_level_in_mid_gap_eV": 0.4, "growth_for_these_energies": {"favours_the_defect": "most", "chemical_potentials_from_elements_at_0_K_eV": {"Cd": -0.16, "In": -0.41}, "in_equilibrium_with": ["solid CdSb from the Materials Project"]}}, "bader_charges": {"method": "Bader's partition of r²SCAN+rVV10's density in our DFT code, on VASP's structures and spins, in units of e. They are usually much smaller than formal charges.", "by_the_cell's_charge": {"−1": {"guest": 0.32, "atom_that_it_replaces": 0.53, "nearest_neighbours": [{"element": "Sb", "count": 4, "mean_charge": -0.52, "in_the_perfect_crystal": -0.53}]}}}, "second_code": {"method": "Our DFT code repeated the stable states in r²SCAN+rVV10 as single points on VASP's structures and spins, with its own PAW files and its own energies of the elements. It then searched each for a lower electronic state, with the spin free and the atoms held. The structures, the band edges, any change in a larger supercell and any hydrogen-like estimate are taken from the first calculation, so those aren't checked.", "formation_energy_from_the_elements_in_mid_gap": {"VASP_eV": 0.63, "dft_eV": 0.64, "difference_as_percent": 1.7}, "search_by_charge": {"−1": "It found no state more than 0.05 eV lower."}}}, "HSE06": {"method": {"name": "HSE06 supercell at one k-point, with the atoms relaxed from where r²SCAN+rVV10 left them after a search in PBEsol, and corrected for its size, with r²SCAN+rVV10's changes of energy in a larger supercell of 128 atoms at four k-points", "program": "Our DFT code, after the semilocal runs in VASP 6.6.1, with our own scripts for the search, the relaxations and the size correction", "known_error": "As it's run here, 22 levels of single acceptors were 0.12 eV from measured ones on average, or 29% of their mean depth. It gave no value for 2 more, which may be the harder ones. For impurities of all sorts it missed our pass mark in Ge, since it lacked over a fifth of the levels and it often mistook the change from one guest to another: 30 levels were 24% of the gap off on average, and mostly too high. The tests of the method as it's run here weren't blind: the calculation, and our rules for which values count, were refined after results on those cases had been seen, though nothing was fitted to them."}, "values": {"host_band_gap_eV": 0.36, "stable_charges": [0, -1], "transition_levels": [{"charges": "0/-1", "rests_on": "a hydrogen-like model with r²SCAN's band mass", "above_valence_band_eV": 0.02, "below_conduction_band_eV": 0.35, "kind": "shallow acceptor"}]}}, "DD-RSH-CAM": {"method": {"name": "DD-RSH-CAM supercell at one k-point, with the atoms relaxed from where r²SCAN+rVV10 left them after a search in PBEsol, and corrected for its size, with r²SCAN+rVV10's changes of energy in a larger supercell of 128 atoms at four k-points", "program": "Our DFT code, after the semilocal runs in VASP 6.6.1, with our own scripts for the search, the relaxations and the size correction", "known_error": "As it's run here, 20 levels of single acceptors were 0.53 eV from measured ones on average, or 122% of their mean depth, and mostly too deep. We count that as a miss. It gave no value for 4 more, which may be the harder ones. For impurities of all sorts it missed our pass mark in Ge, since it lacked over a fifth of the levels and it often mistook the change from one guest to another: 30 levels were 23% of the gap off on average, and mostly too high. The tests of the method as it's run here weren't blind: the calculation, and our rules for which values count, were refined after results on those cases had been seen, though nothing was fitted to them."}, "values": {"host_band_gap_eV": 0.44, "stable_charges": [0, -1], "transition_levels": [{"charges": "0/-1", "rests_on": "a hydrogen-like model with r²SCAN's band mass", "above_valence_band_eV": 0.02, "below_conduction_band_eV": 0.42, "kind": "shallow acceptor"}]}}}, "agreement": "The functionals r²SCAN+rVV10, HSE06 and DD-RSH-CAM agree that this defect can turn negative (an acceptor level), and that it is stable at a charge of 0 and −1. A level counts here however deep it is, and needn't dope the crystal. The one level that can be compared is (0/−1): r²SCAN+rVV10, HSE06 and DD-RSH-CAM make it shallow by the same hydrogen-like model, and differ by 1% of the gap. These results aren't independent: the hybrids start from r²SCAN+rVV10's structures and spins, or from each other's, and try no other charge, and r²SCAN+rVV10 takes HSE06's band edges.", "formation_energy_from_the_elements_in_mid_gap": {"about": "The guest comes from its element at 0 K, and any atom that it replaces returns to its own, so no compound limits their chemical potentials. The Fermi level is in the middle of HSE06's gap, and each method has its own lowest charge there. The elements have r²SCAN's structures and magnetic orders in each method, but for weak moments and moves worth under 0.05 eV, and any change that r²SCAN found in a larger supercell is added in each. Unless it's noted otherwise, the r²SCAN and rev-vdW-DF2 values are VASP's, shifted by our DFT code's difference from it on single points in r²SCAN. The HSE06 value comes from the same code and supercells as its levels, with no dispersion forces. The rev-vdW-DF2 value comes from single points in VASP on r²SCAN's structures and spins, at each charge within 0.5 eV of the lowest in r²SCAN. HSE06's and rev-vdW-DF2's formation energies haven't been checked against measurements.", "r²SCAN+rVV10": {"program": "VASP, shifted towards our DFT code", "charge": -1, "energy_eV": 0.64}, "HSE06": {"program": "our DFT code", "charge": -1, "energy_eV": 0.56, "by_charge_with_fermi_level_at_valence_band_top_eV": {"−1": 0.74}}, "rev-vdW-DF2": {"program": "VASP, shifted towards our DFT code", "charge": -1, "energy_eV": 0.47}, "agreement": {"on_the_sign": "they agree", "spread_eV": 0.17, "spread_as_percent_of_the_mean_size": 31}}, "explaining_quantities": {"about": "These are for the first supercell, and the charges that came out stable, except those whose energy is only an estimate. Each functional relaxes from the last one's structure, and stops once it's predicted to gain under 8 meV more (16 in r²SCAN, after its first step), so distances may be a few hundredths of an Å off its own minimum, or still the last one's. One k-point can split bonds that should be equal, by as much as 6% for a soft centre in a narrow gap, and so a splitting of that size doesn't show a real distortion. A guest's move off its site may be false too. Orbitals are Kohn–Sham ones at the supercell's one k-point, which misses the band edges, and count from that functional's own valence-band top with no correction for the cell's charge, so they aren't transition levels. The nearest atoms needn't all be bonded.", "host_band_edges_on_r²SCAN+rVV10's_structure_with_the_mean_potentials_aligned": {"r²SCAN+rVV10": {"valence_band_top_eV": 0.0, "conduction_band_bottom_eV": 0.11}, "HSE06": {"valence_band_top_eV": -0.2, "conduction_band_bottom_eV": 0.16}}, "host_static_permittivity_in_HSE06_principal_values": [16.0, 16.0, 16.0], "r²SCAN+rVV10": {"moments_and_shares": "within VASP's atomic spheres", "nearest_atoms_of_the_replaced_atom_Å": {"Sb": [2.82, 2.82, 2.82, 2.82]}, "by_charge": {"-1": {"no_atom_moved_in_this_functional": true, "nearest_atoms_Å": {"Sb": [2.76, 2.77, 2.77, 2.77]}, "guest_off_its_site_Å": 0.01, "largest_move_of_a_host_atom_Å": 0.07, "the_cell's_moment_μB": 0, "highest_filled_orbital": {"eV": -0.03, "percent_on_the_guest": 2}, "lowest_empty_orbital": {"eV": 1.25, "percent_on_the_guest": 0}}}}, "HSE06": {"moments_and_shares": "Hirshfeld's and Voronoi's, in our DFT code", "nearest_atoms_of_the_replaced_atom_Å": {"Sb": [2.82, 2.82, 2.82, 2.82]}, "by_charge": {"-1": {"nearest_atoms_Å": {"Sb": [2.79, 2.79, 2.8, 2.8]}, "guest_off_its_site_Å": 0.01, "largest_move_of_a_host_atom_Å": 0.04, "the_cell's_moment_μB": 0, "highest_filled_orbital": {"eV": -0.08, "percent_on_the_guest": 2}, "lowest_empty_orbital": {"eV": 1.6, "percent_on_the_guest": 1}}}}, "DD-RSH-CAM": {"moments_and_shares": "Hirshfeld's and Voronoi's, in our DFT code", "nearest_atoms_of_the_replaced_atom_Å": {"Sb": [2.82, 2.82, 2.82, 2.82]}, "by_charge": {"-1": {"nearest_atoms_Å": {"Sb": [2.79, 2.79, 2.8, 2.8]}, "guest_off_its_site_Å": 0.02, "largest_move_of_a_host_atom_Å": 0.05, "the_cell's_moment_μB": 0, "highest_filled_orbital": {"eV": -0.07, "percent_on_the_guest": 2}, "lowest_empty_orbital": {"eV": 1.61, "percent_on_the_guest": 1}}}}}, "structure": {"host": {"relaxed_in": "r²SCAN+rVV10", "relaxed_by": "our DFT code", "cell": {"a": 6.521}, "sites": [["In", "4a", 0, 0, 0], ["Sb", "4c", 0.25, 0.25, 0.25]], "starting_structure": "a measured one from the Crystallography Open Database"}, "defect_in_r²SCAN+rVV10": {"supercell_vectors_Å": [[9.781, 0.0, -9.781], [0.0, 9.781, -9.781], [9.781, 9.781, 0.0]], "the_16_nearest_atoms_from_the_guest_by_charge_Å": {"-1": [["Sb", 1.59, 1.61, 1.59], ["Sb", -1.59, 1.61, -1.59], ["Sb", 1.61, -1.59, -1.6], ["Sb", -1.61, -1.59, 1.61], ["In", -3.23, 0.04, -3.24], ["In", -3.24, -3.24, 0.03], ["In", 3.25, -3.23, -0.03], ["In", -0.03, -3.24, 3.25], ["In", 0.03, 3.25, 3.24], ["In", 3.24, 0.04, 3.24], ["In", 0.05, -3.24, -3.24], ["In", -0.02, 3.25, -3.24], ["In", 3.24, 3.25, 0.03], ["In", -3.25, -0.03, 3.25], ["In", -3.24, 3.25, -0.03], ["In", 3.25, -0.02, -3.25]]}}}, "notes": {"on all the methods": ["Charges from +1 to −1 were calculated, in a supercell of 54 atoms whose images lie 13.8 Å apart. There, at one mean-value k-point, away from Γ, VASP relaxed twelve defect structures with PBEsol, and then, with r²SCAN+rVV10, the best at each charge that the defect held. A relaxation stops, often at its first step in the second functional, once it is predicted to gain under 4 meV more in the first or 8 meV in the second (16 after its first step), and that gain is counted. One that runs out of steps may have up to 50 meV left. The size correction (after Kumagai and Oba) uses a static permittivity of 16.0, from our DFT code's perturbation theory with HSE06. That permittivity may not be converged. Of the structures in PBEsol, 4 began from random distortions, at a charge of −1. Where PBEsol left other forms near the best there, the lowest few were relaxed in r²SCAN+rVV10 too. That stage found no clearly lower state that is counted.", "Only the nearest neighbours are listed, so longer bonds may be left out.", "Every value leaves out spin–orbit coupling.", "The host was relaxed with its symmetry kept. On a coarser k-mesh that both codes took, VASP's gap with the supercell's PAW files differs from our DFT code's in HSE06 by +0.021 eV (+5.8%), and in DD-RSH-CAM by +0.098 eV (+22.5%). The conduction-band bottom is set by our DFT code's gap, so depths below it from VASP's cells would change by as much against VASP's own.", "DD-RSH-CAM's share of exact exchange comes from the electronic permittivity in HSE06, since r²SCAN nearly closes the gap, and wasn't made self-consistent. Fitted to the screening in the random-phase approximation on r²SCAN's bands, its inverse range is 1.12 Å⁻¹.", "Spin–orbit coupling closes the host's gap in r²SCAN, or nearly does, and may invert its bands, so that gap's change may understate how far the edges move.", "The search can still miss a lower structure. In 91 settled defects of a random sample, twelve further random starting structures at each charge that they held lowered the least energy at some Fermi level by over 0.1 eV in 11, in r²SCAN's first supercell. The median of those falls was 0.4 eV (17% of the gap), and the largest 1.9 eV. Counting unstable charges too, 27 of 424 states fell by over 0.1 eV. This record's values include no such further random structures.", "To scale any error here, 0.1 eV is 28% of this crystal's gap in HSE06. The tests and other runs of ours that the methods' notes cite mostly used earlier builds of the programs."], "on r²SCAN+rVV10": ["Aligned by the mean electrostatic potential, HSE06's valence-band top lies 0.20 eV below r²SCAN+rVV10's, and its conduction-band bottom 0.05 eV above r²SCAN+rVV10's, whose gap is 0.11 eV with the supercell's settings. Spin–orbit coupling is left out, and may narrow that gap by up to a few tenths of an eV. Unless it is said below, a deep level stays put while those edges move, so its depth changes by that edge's shift.", "With r²SCAN+rVV10, VASP also relaxed the states that are stable or nearly so in a larger supercell, of 128 atoms whose images lie 18.4 Å apart, and corrected them likewise. That changed their energies by −0.01 eV at −1. In that cell they and the perfect crystal were last relaxed with four k-points in place of one, which by itself changed their energies by up to 0.01 eV. The results include those changes, while the structures are the first cell's. Any other charge takes the change of the nearest one that was repeated. Counting from the valence-band top, the first cell alone gave (0/−1) shallow, about 0.016 eV from the valence-band top by a hydrogen-like model.", "The level (0/−1) is shallow: no deeper state of its hole was found by a search that began in PBEsol, and a hydrogen-like model with a calculated band mass of 0.31 free-electron masses binds it by roughly 0.016 eV.", "At a charge of −1, it has 4 Sb at 2.77 Å, where In had 4 Sb at 2.82 Å.", "The chemical potentials rest on energies at 0 K in r²SCAN+rVV10, by our DFT code, of the elements, the host and any competing phases, each relaxed within its symmetry and searched for lower magnetic states in small cells. Those phases were picked from lists of known and predicted crystals by earlier calculations and learned potentials' estimates, so one may have been missed. Unmeasured cells that seem to be only the host with a little of the guest weren't counted.", "The formation energy depends only on the difference between the two chemical potentials, and other pairs may give the same."], "on HSE06": ["Our DFT code then relaxed the perfect cell and two of the defect's structures in HSE06, on the same lattice but without dispersion forces. The perfect cell's atoms hardly moved. The valence-band top is the perfect cell's highest level, moved by HSE06's step from its k-point to the true top, and the gap of 0.4 eV is HSE06's by our DFT code. Spin–orbit coupling is left out, and may narrow that gap by up to a few tenths of an eV.", "At each structure's end our DFT code searched for a lower electronic state, with the net spin free. The atoms were held in that search, so it can miss a state that is lower only once they have moved. For the states that count it found none more than 0.03 eV lower.", "With r²SCAN+rVV10, VASP also relaxed the states that are stable or nearly so in a larger supercell, of 128 atoms whose images lie 18.4 Å apart, and corrected them likewise. That changed their energies by −0.01 eV at −1. In that cell they and the perfect crystal were last relaxed with four k-points in place of one, which by itself changed their energies by up to 0.01 eV. HSE06 wasn't run in that cell, and its energies at those charges are given the same changes. Any other charge takes the change of the nearest one that was repeated.", "As the Fermi level rises through the gap, the defect's charge goes from 0 to −1. (0/−1) is shallow: no deeper state of its hole was found, and a hydrogen-like model with a calculated band mass of 0.31 free-electron masses binds it by roughly 0.016 eV. No positive state was found to be stable in the gap.", "Counting from the valence-band top, the study from r²SCAN+rVV10's energies, in the same gap, has (0/−1) shallow, about 0.016 eV from the valence-band top by a hydrogen-like model.", "At a charge of −1, it has 4 Sb at 2.79 Å, where In had 4 Sb at 2.82 Å.", "In HSE06 some of the charge is in a band at a charge of 0, so that state is left out.", "The defect's own relaxation in HSE06 gained 0.01 eV at −1.", "These further numbers aren't settled. A state at a charge of 0 isn't counted, since some of the charge is in a band. If it is counted, then by HSE06's own states, at 0 and −1, (0/−1) lies 0.08 eV above the valence-band top. The energy of so spread a hole depends on the cell. At its one k-point, the perfect crystal's highest filled level lies 0.17 eV below the valence-band top, and the hole gains up to 0.07 eV by exchange with itself.", "A shallow level's depth isn't the hybrid's own, since the model takes the mass and permittivity that the study in r²SCAN used."], "on DD-RSH-CAM": ["Our DFT code then relaxed the perfect cell and two of the defect's structures in DD-RSH-CAM, on the same lattice but without dispersion forces. The perfect cell's atoms hardly moved. The valence-band top is the perfect cell's highest level, moved by DD-RSH-CAM's step from its k-point to the true top, and the gap of 0.4 eV is DD-RSH-CAM's by our DFT code. Spin–orbit coupling is left out, and may narrow that gap by up to a few tenths of an eV. DD-RSH-CAM's share of exact exchange falls from 100% at short range to 7% at long range, which is the inverse of the crystal's electronic permittivity, and is half way between at 0.4 Å.", "At each structure's end our DFT code searched for a lower electronic state, with the net spin free. The atoms were held in that search, so it can miss a state that is lower only once they have moved. For the states that count it found none more than 0.03 eV lower.", "With r²SCAN+rVV10, VASP also relaxed the states that are stable or nearly so in a larger supercell, of 128 atoms whose images lie 18.4 Å apart, and corrected them likewise. That changed their energies by −0.01 eV at −1. In that cell they and the perfect crystal were last relaxed with four k-points in place of one, which by itself changed their energies by up to 0.01 eV. DD-RSH-CAM wasn't run in that cell, and its energies at those charges are given the same changes. Any other charge takes the change of the nearest one that was repeated.", "As the Fermi level rises through the gap, the defect's charge goes from 0 to −1. (0/−1) is shallow: no deeper state of its hole was found, and a hydrogen-like model with a calculated band mass of 0.31 free-electron masses binds it by roughly 0.016 eV. No positive state was found to be stable in the gap.", "Counting from the valence-band top, the study from r²SCAN+rVV10's energies, in HSE06's gap of 0.4 eV, has (0/−1) shallow, about 0.016 eV from the valence-band top by a hydrogen-like model.", "At a charge of −1, it has 4 Sb at 2.80 Å, where In had 4 Sb at 2.82 Å.", "In DD-RSH-CAM some of the charge is in a band at a charge of 0, so that state is left out.", "The defect's own relaxation in DD-RSH-CAM gained 0.01 eV at −1.", "These further numbers aren't settled. A state at a charge of 0 isn't counted, since some of the charge is in a band. If it is counted, then by DD-RSH-CAM's own states, at 0 and −1, (0/−1) lies 0.13 eV above the valence-band top. The energy of so spread a hole depends on the cell. At its one k-point, the perfect crystal's highest filled level lies 0.15 eV below the valence-band top, and the hole gains up to 0.11 eV by exchange with itself.", "A shallow level's depth isn't the hybrid's own, since the model takes the mass and permittivity that the study in r²SCAN used."]}, "run_times": ["HSE06 single point, with a search for lower states, in our DFT code (54 atoms): 195 s on 8 vCPUs (AMD EPYC).", "HSE06 relaxation, with a search for lower states, in our DFT code, 3 runs (54 atoms): 96 to 604 s each on 8 vCPUs (AMD EPYC, Intel Xeon).", "HSE06 band edges of the host in our DFT code (2 atoms): 6 s on 16 vCPUs (AMD EPYC).", "DD-RSH-CAM single point, with a search for lower states, in our DFT code (54 atoms): 255 s on 8 vCPUs (AMD EPYC).", "DD-RSH-CAM relaxation, with a search for lower states, in our DFT code, 3 runs (54 atoms): 141 to 1,814 s each on 8 vCPUs (AMD EPYC, Intel Xeon).", "DD-RSH-CAM band edges of the host in our DFT code (2 atoms): 6 s on 16 vCPUs (AMD EPYC).", "HSE06 single point of a reference in our DFT code, 2 runs (1 to 2 atoms): 15 to 17 s each on 8 vCPUs (AMD EPYC).", "r²SCAN+rVV10 single point, with a search for lower states, in our DFT code, 2 runs (54 atoms): 51 to 120 s each on 8 vCPUs (AMD EPYC, Intel Xeon).", "r²SCAN+rVV10 single point of a reference in our DFT code, 2 runs (1 to 2 atoms): 3 to 4 s each on 8 vCPUs (AMD EPYC)."]}